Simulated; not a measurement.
{"fragment": "COOH", "formula": "CHO2", "covered_by": "(Cp)*, 3 in the cell, or 1.9 a nm²", "abbreviations": {"Cp": "cyclopentadienyl, C5H5"}, "face": "Ru(0001)", "about": "Part of a network of reactions for the thermal atomic layer deposition of Ru on itself. The slab was cut from the crystal at rev-vdW-DF2's lattice (a = 2.711, c = 4.276 Å), and is 6.4 Å thick, with its lowest 50% of atoms held. In rev-vdW-DF2's tests of this slab with Cl, CO and an adatom, a finer k-mesh than the energies' moved an energy of adsorption by up to 0.01 eV (0.5%), a wider cell (where the site was the same) by 0.01 eV (0.6%), and more held layers by 0.07 eV (3.3%), where the percentages are of those energies' mean size.", "method": "Plane-wave PAW DFT in our DFT code. rev-vdW-DF2 made the structures and vibrations, from starts that learned potentials proposed, and r²SCAN+rVV10, optB88-vdW and RPBE are single points on those structures. optB88-vdW is close kin to rev-vdW-DF2, so their agreement shows little. RPBE has no dispersion, so it binds large fragments too weakly, to the slab and to each other. A star marks what is adsorbed. Energies are electronic, with no zero-point energy unless they say so. PET-MAD ran with D3 dispersion. The slab is Ru100, with its lowest 50 atoms held, in a cell of 1.59 nm² by 22.5 Å, with a dipole correction. Its k-mesh is 2×2 shifted for structures and 3×3 shifted for energies, which are extrapolated from a Gaussian smearing of 0.2 eV. Each energy had a search for lower electronic states. rev-vdW-DF2's also tested for a magnet, and the other methods have spin only where it found one. In a bond or a structure the slab's atoms are marked (s) and the layer's (l), and z is from the slab's highest atom under the layer alone. Atoms count as bonded within 1.22 times the sum of their covalent radii plus 0.1 Å, and hollows of different stacking aren't told apart. Wavenumbers are with the slab held still, so by the reduced mass the stretch of a bond to one of its atoms is too low, by up to about half where that atom is much the lighter. The layer is held still too, so the stretch of a heavy atom's bond to one of its light atoms can be several times too low. The layer's copies are spectators, and whatever the equation names is added to them. Every structure has that same count, which stay whole on the slab but are arranged anew, and its energy is taken against the layer alone, as its own search arranged it, which needn't be the lowest way. What is added can squeeze the spectators into the rest of a small cell, which can cost more than on a wide face at this coverage. Only a metal atom that is added, bare or in a complex, may bond to spectators, and not if one of its ligands is their like. Any other bond to one counts as another species, and so as another step. Whether such a layer would form, or last at a process's temperature, isn't tested here.", "the_layer_alone_in_rev-vdW-DF2": {"copies_by_their_bonds": {"C to 1 Ru (×5)": 3}}, "known_errors": ["Against 9 binding energies of H, O and small molecules on Ru, Rh and Ir, derived from measurements, the mean absolute error was 0.33 eV (29% of the mean size) in rev-vdW-DF2, 0.49 (43%) in r²SCAN+rVV10, 0.33 (29%) in optB88-vdW and 0.29 (25%) in RPBE. In rev-vdW-DF2, all of them were too strong. RPBE's error is mostly that of NH₃ and two alkanes, which it binds too weakly or not at all. In rev-vdW-DF2, 7 differences between them of over 0.2 eV (0.61 on average) were 25% off, and 100% had the right sign. So rev-vdW-DF2 missed our pass mark (0.2 eV and 25%, with differences under 50% off and 85% right in sign). Trends between faces are barely tested. No measured case had a halogen, a precursor or a large ligand, or was on Mo or a compound.", "That check is of clean faces. Among spectators only two values were checked, water's binding among O on Ru and CO's barrier to burning among O on Rh (with 0.44 of a layer, against the measured 0.5), and the mean absolute error was 0.18 eV (20% of the mean size) in rev-vdW-DF2, 0.33 (37%) in r²SCAN+rVV10, 0.18 (21%) in optB88-vdW and 0.27 (30%) in RPBE. These are too few for a pass.", "A lower arrangement may exist. A fragment that is no step's reactant has seldom had such a start.", "Of 161 random states and tops on covered faces, a search twice as long from another seed found one lower by over 0.1 eV for 29 (18%), by 1.12 eV at most, and only a higher one for 25. It found one for 1 of the 2 that had none.", "In 14 random cases with no spin in the narrower cells, VASP's r²SCAN+rVV10 gave the saddles' heights over their two ends within 0.008 eV of this program's on average (1.0% of their mean size), and 0.04 eV at worst."], "search": "The learned potential PET-MAD relaxed 73 starts, and then 32 changes to the lowest. Some were set aside, as it bonded to a spectator (7 starts). Another learned potential relaxed the lowest again. DFT relaxed 4 of the proposed structures.", "reaction": "2 H2O(g) + CH4(g) → COOH* + 3.5 H2(g)", "its_energy_eV": {"covered": {"rev-vdW-DF2": 0.92, "r²SCAN+rVV10": 1.0, "optB88-vdW": 0.84, "RPBE": 1.94, "range": "1.10 eV, 94% of their mean size (0.16 eV without RPBE)", "signs": "agree"}, "clean": {"rev-vdW-DF2": 1.01, "r²SCAN+rVV10": 1.11, "optB88-vdW": 0.96, "RPBE": 1.88}}, "rise_from_the_clean_face_eV": {"rev-vdW-DF2": -0.09, "r²SCAN+rVV10": -0.1, "optB88-vdW": -0.12, "RPBE": 0.07, "range": "0.19 eV, of values near zero (0.03 eV without RPBE)", "signs": "differ, but only by RPBE's"}, "in_rev-vdW-DF2": {"bonded": "O to 1 Ru; C to 1 Ru", "bonded_on_the_clean_face": "O to 1 Ru; C to 1 Ru", "bonds_to_the_slab_Å": {"O1–Ru(s)": [2.17], "C2–Ru(s)": [2.03]}, "own_bonds_Å": {"O1–C2": 1.28, "C2–O3": 1.35, "O3–H4": 0.98}, "bader_charge_e": -0.53, "bader_charges_e": {"O1": -1.13, "C2": 1.13, "O3": -1.08, "H4": 0.55}, "work_function_eV": {"the_layer_alone": 3.97, "with_it": 3.84}, "wavenumbers_cm-1": "50 139 164 254 339 423 615 670 1052 1227 1363 3481", "to_the_nearest_spectators_Å": ["O3–H(l) 2.30", "O1–H(l) 2.75", "O1–H(l) 2.79"], "structure_Å": "O1 0.00 0.00 2.01; C2 0.64 1.09 1.84; O3 1.03 1.70 2.99; H4 0.74 1.13 3.74; Ru(s) -0.32 -0.47 -0.09; Ru(s) 1.03 1.83 -0.01; H(l) 2.18 3.65 2.53; H(l) 1.71 -2.10 2.50; H(l) -2.38 1.43 2.29"}, "notes": ["Some of the clean face's values are from a cell of another width."], "run_times": ["a search for a fragment's layers with the learned potential PET-MAD (180 atoms): 3,117 s on 16 vCPUs (AMD EPYC).", "anneals by molecular dynamics, and relaxations with a learned potential, and not DFT (130 atoms): 112 s on one shared H100.", "relaxations with a learned potential, and not DFT, 2 runs (130 to 134 atoms): 1 to 2 s each on one shared H100.", "rev-vdW-DF2 relaxation of a slab in our DFT code, 8 runs (130 to 134 atoms): 353 to 2,001 s each on 16 vCPUs (AMD EPYC, Intel Xeon).", "rev-vdW-DF2 single point on a slab in our DFT code, with a search for lower electronic states, 4 runs (130 to 134 atoms): 76 to 1,208 s each on 16 vCPUs (AMD EPYC).", "a search for a fragment's poses with the learned potential PET-MAD (104 atoms): 451 s on 16 vCPUs (AMD EPYC).", "a search for a fragment's poses among spectators with the learned potential PET-MAD (134 atoms): 553 s on 16 vCPUs (AMD EPYC).", "r²SCAN+rVV10 single point on a slab in our DFT code, with a search for lower electronic states, 2 runs (130 to 134 atoms): 433 to 768 s each on 16 vCPUs (AMD EPYC, Intel Xeon).", "optB88-vdW single point on a slab in our DFT code, with a search for lower electronic states, 2 runs (130 to 134 atoms): 132 to 207 s each on 16 vCPUs (AMD EPYC, Intel Xeon).", "RPBE single point on a slab in our DFT code, with a search for lower electronic states, 2 runs (130 to 134 atoms): 126 to 265 s each on 16 vCPUs (AMD EPYC, Intel Xeon).", "rev-vdW-DF2 force constants of an adsorbate by finite differences in our DFT code (134 atoms): 988 s on 16 vCPUs (AMD EPYC)."]}